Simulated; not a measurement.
{"formula": "Sc5Sn3", "space_group": "I4/mcm", "property": "relaxed structure and formation energy", "method": {"name": "r²SCAN", "program": "dft", "known_error": "On alloys and other crystals with few anions or none in our tests, it missed measured formation enthalpies by 0.05 eV per atom and volumes by 1.5% on average. Its competing phases and elements may have used any of our builds. Put on one zero, their energies agreed within 0.13 meV per atom in nine of ten, but about one magnetic run in fifty ended in another state."}, "notes": ["A learned potential took the relaxation's first steps, and DFT finished it. No distortion of lower symmetry was looked for, except any that an order of spins or orbitals brings, so the crystal may be unstable against one.", "The values with spin–orbit coupling rest on a further run, with no atom moved and the spins started along c. All the others leave it out.", "The hull is built from a list of measured and predicted phases of these elements, in the same method. Most of those were relaxed by a learned potential and then loosely by DFT, which in a few left the potential's cell as it was.", "In our tests the cohesive energies of 22 transition metals missed by 0.4 eV per atom on average, and a compound carries its elements' errors in proportion.", "The states at the Fermi level are averaged over about 0.1 eV.", "A label such as Sc1 counts that element's sites, in the structure's order.", "The formation energy is relative to hcp Sc (ferromagnetic in r²SCAN, unlike the real metal; the moments lower that metal by about 40 meV per Sc atom) and grey Sn.", "r²SCAN puts grey tin, the reference for Sn, about 0.1 eV per atom too far below white tin, the metal (against the real difference in Mehl et al., arXiv:2010.07168). So a metal's formation energy can be about 0.1 eV too high for each Sn atom, as our fit to measured intermetallics also finds, with a wide scatter. That changes its energy above the hull only where elemental Sn is a competing phase.", "r²SCAN can give a metal moments that are too large, or that the real one lacks, and can choose the wrong order."], "structure": {"cell": {"a": 11.295, "c": 5.842}, "sites": [["Sc", "4b", 0, 0.5, 0.25], ["Sc", "16k", 0.0799, 0.221, 0], ["Sn", "4a", 0, 0, 0.25], ["Sn", "8h", 0.1614, 0.6614, 0]], "relaxed_in": "r²SCAN", "before_relaxation": {"source": "a guess, made by putting other elements into a known structure and scaling its cell", "space_group": "I4/mcm", "cell": {"a": 11.395, "c": 5.721}, "sites": [["Sc", "4b", 0, 0.5, 0.25], ["Sc", "16k", 0.0834, 0.2155, 0], ["Sn", "4a", 0, 0, 0.25], ["Sn", "8h", 0.1598, 0.6598, 0]]}}, "values": {"formation_energy_eV_per_atom": -0.722, "energy_above_hull_meV_per_atom": 31, "cohesive_energy_eV_per_atom": 4.46, "band_gap_eV": 0.0, "states_at_fermi_level_per_eV_per_atom": 0.52, "unenhanced_sommerfeld_coefficient_mJ_per_K2_per_mol_of_atoms": 1.24, "density_g_per_cm3": 5.18, "volume_Å3_per_atom": 23.29, "magnetic_order": "ferromagnetic", "kind_of_order_is_decided_in_this_method": true, "net_moment_μB_per_formula_unit": 3.69, "formation_energy_with_spin_orbit_eV_per_atom": -0.723, "band_gap_with_spin_orbit_eV": 0.0, "states_at_fermi_level_with_spin_orbit_per_eV_per_atom": 0.49, "dimensions_of_bonding": 3, "is_polar": false, "nearest_neighbours_Å": {"Sc–Sc": 2.92, "Sn–Sn": 2.92, "Sc–Sn": 2.96}, "neighbours": {"Sc1": "10 Sc (2 at 2.92 and 8 at 3.59 Å) and 4 Sn at 2.96 Å", "Sc2": "6 Sn (1 at 3.00, 3 at 3.03 and 2 at 3.34 Å) and 9 Sc at 3.18 to 3.75 Å", "Sn1": "2 Sn at 2.92 Å and 8 Sc at 3.03 Å", "Sn2": "10 Sc at 2.96 to 3.34 Å"}, "lowest_mixture_of_other_formulas": [{"formula": "Sc2Sn", "space_group": "Pnma", "share_of_atoms": 0.562, "formation_energy_eV_per_atom": -0.629, "structure_is_from": "Alexandria"}, {"formula": "Sc4Sn3", "space_group": "I-43d", "share_of_atoms": 0.438, "formation_energy_eV_per_atom": -0.723, "structure_is_from": "Alexandria"}], "energy_above_that_mixture_meV_per_atom": -52}, "measured": ["Measured on Sc5Sn3 (P63/mcm): volume 22.85 Å³/atom (diffraction)."], "notes_on_the_results": {"notes": ["The crystal lies 31 meV per atom above another structure of this formula, a measured one (COD 8104090) in space group P6_3/mcm. That structure has a formation energy of −0.753 eV per atom and 23.5 Å³ per atom, and is listed with 16 atoms in its primitive cell. On its own mesh of k-points, that structure's gap is zero in r²SCAN."]}, "run_times": {"relaxation_and_ground_state": ["The learned potential PET-MAD, first guess at the structure, which DFT may not use (16 atoms): 15 s on 4 vCPUs (Intel Xeon).", "r²SCAN single point, 2 runs (16 atoms): 21 s (160 k-points, light settings) and 33 s (24 k-points, spin-polarised) on 4 vCPUs (Intel Xeon).", "r²SCAN single point, 12 runs (spin-polarised): from 9 s (16 atoms, 160 k-points, light settings) to 75 s (16 atoms, 320 k-points) on 16 vCPUs, summing to 8.2 min.", "r²SCAN relaxation, 2 runs (spin-polarised, 5 steps): 40 s (16 atoms, 160 k-points) and 77 s (32 atoms, 72 k-points) on 16 vCPUs (Intel Xeon).", "r²SCAN single point, 2 runs (16 atoms, 160 k-points, spin-polarised, light settings): 57 s to 1.9 min each on 16 vCPUs.", "r²SCAN single point with band energies (16 atoms, 320 k-points, bands at 82 k-points, spin-polarised): 58 s on 16 vCPUs (Intel Xeon).", "r²SCAN single point with density of states (16 atoms, 45 k-points, 360-point k-mesh for the density of states, spin-polarised): 21 s on 16 vCPUs (Intel Xeon).", "r²SCAN+SOC single point with density of states (16 atoms, 45 k-points, 360-point k-mesh for the density of states): 53 s on 16 vCPUs (Intel Xeon).", "Together these used 4.1 vCPU-hours."]}}